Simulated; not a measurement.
{"formula": "Ba2HfSe2S2", "space_group": "I4/mmm", "property": "Seebeck coefficient against doping and temperature", "of": {"carriers": "electrons"}, "method": {"name": "Boltzmann equation at a constant relaxation time, on r²SCAN's bands with spin–orbit coupling and without rVV10", "program": "The DFT code and BoltzTraP2 26.3.1", "known_error": "In our tests on 18 doped crystals with gaps under 1 eV in r²SCAN, it missed 76 measured coefficients by 24 μV/K in the median, and nine in ten by under 100. Our checks add no k-points between the lines that a note describes, so a value can occasionally be off by several times what they show, above all where many bands cross near an edge, as in a supercell."}, "notes": ["Each mass is that of one parabolic band with as many electrons and the same conductivity or Seebeck coefficient. Those are of the electrons alone, and count the undoped crystal's own among them.", "While one sign of carrier conducts, the coefficient depends on how the relaxation time changes with energy, and not on its length. The second set of values has scattering in proportion to the density of states, which in doped crystals missed measurements by more, nearly always falling short, and sometimes had the wrong sign.", "The highest power factor is sought among the dopings of 10¹⁷ to 10²¹ per cm³ that give the coefficient the carriers' own sign, and leave the Fermi level within 0.5 eV of the gap.", "Doping only moves the Fermi level in the static crystal's bands, which is crude at 10²¹ per cm³. Phonon drag and polarons are left out, and whether the crystal can be so doped or so heated isn't calculated.", "The remaining notes are on the crystal's structure and ground state.", "With spin–orbit coupling a gap in r²SCAN+rVV10 is usually too narrow, so it needn't be nearer the real one than the gap without."], "caution": "Some of these results are doubtful; see the notes after them.", "values": {"net_doping_per_cm3": [1e+18, 1e+19, 1e+20, 1e+21], "seebeck_coefficient_microvolt_per_K": {"300 K": [-447, -249, -68, null], "600 K": [-507, -309, -117, null], "900 K": [-465, -344, -150, null]}, "seebeck_coefficient_with_scattering_by_density_of_states_microvolt_per_K": {"300 K": [-440, -243, -62, null], "600 K": [-499, -301, -108, null], "900 K": [-503, -334, -138, null]}, "seebeck_coefficient_by_axis_microvolt_per_K": {"a": {"300 K": [-447, -249, -68, null], "600 K": [-507, -309, -117, null], "900 K": [-494, -344, -150, null]}, "c": {"300 K": [-358, -159, 7, null], "600 K": [-23, -211, -23, null], "900 K": [831, 738, -189, null]}}, "conductivity_over_relaxation_time_1e18_per_ohm_m_s": {"300 K": [0.097, 0.97, 9.1, null], "600 K": [0.093, 0.92, 8.8, null], "900 K": [0.12, 0.89, 8.5, null]}, "conductivity_over_relaxation_time_by_axis_1e18_per_ohm_m_s": {"a": {"300 K": [0.15, 1.5, 14, null], "600 K": [0.14, 1.4, 13, null], "900 K": [0.17, 1.3, 13, null]}, "c": {"300 K": [8.6e-05, 0.00071, 0.0018, null], "600 K": [5.1e-05, 0.00036, 0.0015, null], "900 K": [0.0078, 0.0012, 0.0016, null]}}, "undoped_seebeck_coefficient_microvolt_per_K": {"600 K": -442, "900 K": -343}, "undoped_seebeck_coefficient_with_scattering_by_density_of_states_microvolt_per_K": {"600 K": -704, "900 K": -533}, "undoped_seebeck_coefficient_by_axis_microvolt_per_K": {"a": {"600 K": -656, "900 K": -458}, "c": {"600 K": 998, "900 K": 766}}, "undoped_conductivity_over_relaxation_time_1e18_per_ohm_m_s": {"600 K": 0.0019, "900 K": 0.061}, "undoped_conductivity_over_relaxation_time_by_axis_1e18_per_ohm_m_s": {"a": {"600 K": 0.0025, "900 K": 0.083}, "c": {"600 K": 0.00073, "900 K": 0.017}}, "undoped_carriers_of_each_sign_per_cm3": {"600 K": 1.6e+16, "900 K": 5.7e+17}, "fermi_level_above_the_conduction_band_bottom_eV": {"300 K": [-0.08, -0.01, 0.1, null], "600 K": [-0.2, -0.07, 0.09, null], "900 K": [-0.32, -0.15, 0.07, null]}, "conductivity_mass_in_electron_masses": {"300 K": [0.29, 0.29, 0.31, null], "600 K": [0.3, 0.31, 0.32, null], "900 K": [0.32, 0.32, 0.33, null]}, "seebeck_mass_in_electron_masses": {"300 K": [0.7, 0.67, 0.5, null], "600 K": [0.56, 0.55, 0.47, null], "900 K": [0.49, 0.49, 0.44, null]}, "highest_power_factor_over_relaxation_time_1e10_W_per_m_K2_s": {"300 K": 7.0, "600 K": 13, "900 K": 19}, "doping_at_that_power_factor_per_cm3": {"300 K": 3e+19, "600 K": 5e+19, "900 K": 8e+19}, "seebeck_coefficient_at_that_power_factor_microvolt_per_K": {"300 K": -168, "600 K": -172, "900 K": -172}, "gap_of_these_bands_eV": 0.87}, "structure": {"cell": {"a": 4.939, "c": 16.352}, "sites": [["Ba", "4e", 0, 0, 0.3611], ["Hf", "2a", 0, 0, 0], ["Se", "4e", 0, 0, 0.1644], ["S", "4c", 0, 0.5, 0]], "relaxed_in": "r²SCAN+rVV10", "starting_structure": "a calculated one from the Alexandria database"}, "ground_state": {"method": "r²SCAN+rVV10", "program": "dft", "energy_above_hull_meV_per_atom": 0, "magnetic_order": "none"}, "notes_on_the_results": {"notes": ["The undoped crystal's own electrons and holes change the coefficient by 10 μV/K or more up to 10¹⁸ per cm³ at 900 K, and the second set's often at heavier doping and lower temperature too. Those values hang on the gap, and on giving electrons and holes the same relaxation time. r²SCAN usually makes a gap too narrow. HSE06 gives these bands a gap of 1.27 eV.", "The bands have a gap of 0.87 eV, against a gap of 0.98 eV without spin–orbit coupling.", "Within 0.3 eV of their bottom, the conduction bands have minima at Γ (one valley).", "The sums count the calculated bands' states within 1.2 eV of the band edges, with BoltzTraP2's limit on the Fermi function's argument (fd._FD_XMAX) set to 60. For the second set, our script finds the mean squared velocity at each energy in bins of 0.005 meV, on up to eight randomly shifted k-meshes.", "BoltzTraP2 interpolated the bands from 329 k-points that symmetry leaves distinct, and misses further points near the edges by about 1 meV. The crystal's lattice planes lie up to 8.2 Å apart, so each k-point near a band edge was put on a line of 12 across the zone, at right angles to those planes. As a check, the sums were repeated with lines of half as many, and with a Fourier series that is smoother from one line to the next, each time with other random shifts. That changes the given tables of Seebeck coefficients and conductivities by 3% or less, with a coefficient's size taken as at least 86 μV/K and at most 500.", "The undoped values hang on the gap, and the coefficient above all on the assumption that electrons and holes have the same relaxation time. At 600 K they hold only for a perfect crystal, since a real one's defects can outnumber so few carriers. At 300 K so few carriers cross the gap that they aren't given.", "A null Seebeck coefficient at one doping is where the Fermi level would lie over 0.5 eV beyond the gap, which wasn't calculated.", "The values without an axis are for grains of all orientations side by side. It can conduct under 5% as well along c as it does at best, so the coefficient there is of little use, and a few carriers of the other sign can set it.", "The remaining notes are on the crystal's structure and ground state.", "At its size, the gap in r²SCAN+rVV10 is typically 20 to 40% too narrow, by our tests, and can be under half the real one."]}, "run_times": {"this_property": ["r²SCAN single point, 2 runs (7 atoms): 9 s (75 k-points) and 11 s (243 k-points) on 4 vCPUs (AMD EPYC).", "r²SCAN single point with band energies, 2 runs (7 atoms, 147 k-points): 10 s (bands at 7 k-points) and 16 s (bands at 65 k-points) on 4 vCPUs (AMD EPYC).", "r²SCAN+SOC single point with band energies, 3 runs (7 atoms, 100 k-points): from 11 s (bands at 30 k-points) to 21 s (bands at 95 k-points) on 16 vCPUs (AMD EPYC), summing to 46 s.", "r²SCAN+SOC single point with band energies (7 atoms, 100 k-points, bands at 182 k-points): 3.7 min on 4 vCPUs (Intel Xeon).", "BoltzTraP2, band interpolation and Boltzmann transport, 3 runs (7 atoms, 8 bands): from 11 s (209 irreducible k-points) to 13 s (329 irreducible k-points) on 4 vCPUs (AMD EPYC), summing to 36 s.", "BoltzTraP2, band interpolation and search for valleys (7 atoms, 8 bands, 153 irreducible k-points): 3 s on 4 vCPUs (AMD EPYC).", "Together these used 33 vCPU-minutes."]}}